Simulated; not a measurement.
{"formula": "Sr2Ir3Ge5", "space_group": "Ibam", "property": "orbital make-up of the electronic states", "method": {"name": "r²SCAN, with Löwdin's projections of the states", "program": "our DFT code", "known_error": "In our tests on 61 crystals, our DFT code and VASP agreed within 0.05 eV on a centre and 1 point on a share nine times in ten, but another choice of orbitals often changes a share by 10 to 60% of itself, and typically moves a centre by 0.1 eV, or by 0.3 for an early metal's d and 0.7 for a metal's p."}, "notes": ["Our DFT code projects the states on free atoms' orbitals, made orthogonal by Löwdin's method, and our own script averages over energy, so counts and shares are approximate.", "A shell's centre is the mean energy of the middle 80% of its filled states, over all its element's atoms, and its marks are the means around their 10% and 90% points. Its count includes its share of the bonds, so a formally empty shell has one too.", "Energies are from the Fermi level, and states are counted down to −12 eV, or −17 for Ge 4s and Ge 4p. A shell may have gaps between its marks, so its centre is a mean and needn't be a level. Weight in a distant band can pull a mark far out, and the centre too.", "Densities of states are of both spins, and are converged to about 5%, except beside narrow peaks and in dips. Those at the Fermi level are averaged over about 0.1 eV, so beside a steep edge they take in its tail.", "The rest of the states lies in shells that aren't named, such as most elements' outer s, or in no orbital, as between the atoms. Most metals' empty p shells aren't projected on, so their neighbours' counts and shares take in part of that weight.", "The empty d shell of Sr is projected on for the shares, and not for the counts.", "The d shell of Sr is wide enough to take in part of the neighbours' states, so its weight at the Fermi level can be too high.", "These states are calculated without spin–orbit coupling, which would split Ir 5d."], "values": {"filled_shells": {"Ir 5d": {"electrons_per_atom": 8.2, "centre_eV": -2.97, "lower_mark_eV": -5.3, "upper_mark_eV": -1.2}, "Ge 4s": {"electrons_per_atom": 1.5, "centre_eV": -8.99, "lower_mark_eV": -11.4, "upper_mark_eV": -3.5}, "Ge 4p": {"electrons_per_atom": 2.9, "centre_eV": -3.64, "lower_mark_eV": -7.4, "upper_mark_eV": -0.8}}, "states_at_the_fermi_level_per_eV_per_atom": 0.37, "mean_states_per_eV_per_atom_in_ranges_from_the_fermi_level": {"−1.5 to 0 eV": 0.48, "−0.3 to 0 eV": 0.39, "0 to 0.3 eV": 0.4, "0 to 1.5 eV": 0.32}, "shares_at_the_fermi_level_percent": {"Ge 4p": 39, "Ir 5d": 33, "Sr 4d": 15, "Ge 4s": 5, "the rest": 8}, "states_at_the_fermi_level_per_eV_per_atom_of_its_element": {"Sr 4d": 0.29, "Ir 5d": 0.41, "Ge 4s": 0.036, "Ge 4p": 0.29}}, "structure": {"cell": {"a": 10.222, "b": 12.312, "c": 6.031}, "sites": [["Sr", "8j", 0.2315, 0.3663, 0], ["Ir", "4a", 0, 0, 0.25], ["Ir", "8j", 0.1053, 0.6398, 0], ["Ge", "4b", 0.5, 0, 0.25], ["Ge", "8g", 0, 0.2229, 0.25], ["Ge", "8j", 0.1604, 0.0992, 0]], "relaxed_in": "r²SCAN", "starting_structure": "a calculated one from the Alexandria database"}, "ground_state": {"method": "r²SCAN", "program": "our DFT code", "energy_above_hull_meV_per_atom": 40, "magnetic_order": "none"}, "notes_on_the_results": {"notes": ["Within 1.5 eV of the Fermi level the density of states, per eV and atom and averaged over about 0.1 eV, is highest (0.76) at the lower end of that range. Within 1.5 eV of the Fermi level it is lowest (0.14) at +1.15 eV."]}, "run_times": {"this_property": ["Our DFT code, r²SCAN single point with density of states, 2 runs (20 atoms, 7×7×7 k-mesh, 13×13×13 k-mesh for the density of states): 3.2 to 3.4 min each on 16 vCPUs (Intel Xeon).", "Of these, the runs added for the analysis of the shells (methods run: r²SCAN) used 54 vCPU-minutes.", "Of these, the runs added for the analysis of the Fermi level (methods run: r²SCAN) used 52 vCPU-minutes.", "A calculation may also rest on runs that weren't added for it."]}}